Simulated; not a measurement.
{"formula": "Pd3Pt", "space_group": "Cmmm", "property": "magnetic ordering temperature, exchange couplings and magnons", "method": {"name": "r²SCAN linear response, with a classical Monte Carlo", "program": "The DFT code and UppASD 6.0.2"}, "notes": ["The spins are turned slightly, with all the electrons free to relax, and the energy is mapped on E = −Σ J e·e over pairs of unit vectors, so a positive J favours parallel spins.", "The Curie–Weiss temperature is much rougher than an ordering temperature, and can have the wrong sign where couplings compete.", "A coupling's neighbours are the number of such pairs that an atom of its first site has, on average.", "An element's sites are numbered as they come in the structure.", "The values leave out spin–orbit coupling.", "The remaining notes are on the crystal's structure and ground state.", "The magnetic orders were compared without spin–orbit coupling, which is strong on Pt, and can change which is lowest."], "caution": "Some of these results are doubtful; see the notes after them.", "values": {"curie_temperature_K": 235, "mean_field_temperature_K": 309, "curie_weiss_temperature_K": 309, "model_keeps_the_order": true, "magnon_bandwidth_meV": 680, "mean_spins_with_what_they_induce_μB": {"Pd1": 0.35, "Pd2": 0.34, "Pt": 0.34}, "chief_couplings": [{"pair": "Pd1–Pd1", "distance_Å": 2.76, "neighbours": 2, "J_meV": 6.95}, {"pair": "Pd1–Pd1", "distance_Å": 5.54, "neighbours": 8, "J_meV": 2.01}, {"pair": "Pd1–Pd1", "distance_Å": 5.54, "neighbours": 2, "J_meV": 0.38}, {"pair": "Pt–Pt", "distance_Å": 2.76, "neighbours": 2, "J_meV": 5.23}, {"pair": "Pd2–Pd2", "distance_Å": 2.76, "neighbours": 4, "J_meV": 3.67}, {"pair": "Pd2–Pd2", "distance_Å": 5.54, "neighbours": 10, "J_meV": 1.68}, {"pair": "Pd1–Pt", "distance_Å": 2.77, "neighbours": 2, "J_meV": 6.95}, {"pair": "Pd1–Pd2", "distance_Å": 2.77, "neighbours": 8, "J_meV": 6.19}, {"pair": "Pd2–Pt", "distance_Å": 2.77, "neighbours": 4, "J_meV": 7.4}]}, "structure": {"cell": {"a": 5.54, "b": 7.861, "c": 2.76}, "sites": [["Pd", "2a", 0, 0, 0], ["Pd", "4f", 0.25, 0.25, 0.5], ["Pt", "2b", 0.5, 0, 0]], "relaxed_in": "r²SCAN", "starting_structure": "a calculated one, made by putting other elements into a structure from the Materials Project or the Crystallography Open Database and relaxing it with the learned potential PET-OMat"}, "ground_state": {"method": "r²SCAN", "program": "dft", "energy_above_hull_meV_per_atom": 0, "magnetic_order": "ferromagnetic"}, "notes_on_the_results": {"notes": ["In this calculation it is a metal.", "All of one atom's couplings add up to: Pd1 +79.4, Pd2 +79.7, Pt +81.1 meV. The model fades them out between 12 and 24 Å, and each sum is of the faded ones, though the chief couplings are given whole.", "In the model this order is stable against every small turn, so no spiral, canting or other order lies lower. But the DFT code, with all the couplings that its k-mesh gives and none faded out, warned that the order is unstable. So it is doubtful that the order holds, though the model keeps it.", "Moments this small change their size as they turn, which the model leaves out, so the temperatures may be wrong by a factor of two or more. Couplings that oppose this order cancel 33% of those that favour it. The Monte Carlo's figure is sensitive to errors in that share.", "The magnons are from linear spin-wave theory without anisotropy, and the stiffness D of ħω = Dq² is 221 meV Å², the geometric mean of three principal values that run from 190 to 290. That is an exchange stiffness A of 2.0 pJ/m. But the long waves depend too much on distant couplings for that to be given as a value. The higher magnons would be broadened by the electrons' spin flips. The model holds these small moments at a fixed size, so its magnons may be far off.", "The response is on a k-mesh of 1,458 points, with a smearing of 0.1 eV.", "A metal's distant couplings converge slowly. In our test on 142 metals of up to 16 atoms, by the force theorem, a k-mesh 1.5 times as fine, with the couplings faded out by 36 Å, changed the mean-field temperature by a median 1%. It changed those stiffnesses and magnon speeds that we would give as values by a median 3%, and one in ten by over 14%, and it reversed the order's stability against small turns in 9 of the metals.", "The remaining notes are on the crystal's structure and ground state.", "DFT often gives a metal weak moments that the real one lacks, so this one's may not be real."]}, "run_times": {"this_property": ["r²SCAN single point (4 atoms, 240 k-points, spin-polarised, light settings): 5 s on 4 vCPUs (AMD EPYC).", "r²SCAN single point with exchange couplings (4 atoms, 1,458 k-points, spin-polarised): 4.5 min on 8 vCPUs (AMD EPYC).", "UppASD, classical Heisenberg Monte Carlo temperature scan with the model's ground state and spin waves (4 spins and 7,768 couplings per cell, supercells of some thousands of spins): 17 min on 4 vCPUs (Intel Xeon).", "Together these used 1.7 vCPU-hours."]}}